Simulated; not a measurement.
{"formula": "SrScAu2", "space_group": "P4/mmm", "property": "Mössbauer parameters", "of": {"nucleus": "197Au"}, "method": {"name": "r²SCAN", "program": "dft", "known_error": "Those of linear gold(I) were 11 to 38% too small, and those of square-planar gold(III) up to 1.9 mm/s off, most of all where the measured one is near zero."}, "notes": ["Spin–orbit coupling is left out, which can move the gradients at and beside Au. In our tests it moved some heavy elements' by next to nothing, and Bi's in Bi₂Se₃ by over half.", "The line was fitted to shifts from −1.47 to +2.45 mm/s, so one outside that range may be further off."], "values": {"sites": {"Au": {"isomer_shift_mm_per_s": null, "quadrupole_splitting_mm_per_s": -0.82, "Vzz_1e21_V_per_m2": -7.7, "asymmetry": 0, "Vzz_axis": "along c (towards a neighbouring Au)"}}}, "structure": {"cell": {"a": 3.529, "c": 7.412}, "sites": [["Sr", "1a", 0, 0, 0], ["Sc", "1b", 0, 0, 0.5], ["Au", "2h", 0.5, 0.5, 0.301]], "relaxed_in": "r²SCAN", "starting_structure": "a calculated one from the Alexandria database"}, "ground_state": {"method": "r²SCAN", "program": "dft", "energy_above_hull_meV_per_atom": 63, "magnetic_order": "none"}, "notes_on_the_results": {"notes": ["The parameters are for atoms at rest. Velocities are for the γ ray of 77.3 keV. The splitting has the sign of eQVzz, for the ground level's tabulated quadrupole moment Q of +547 mb (Stone, IAEA, INDC(NDS)-0833, 2021).", "At Au the isomer shift comes out as +6.00 mm/s.", "By Löwdin's projections in the DFT code, Au's d orbitals hold 9.64 electrons, and dxy + dx²−y² − (dxz + dyz)/2 − dz² is 0.00, with z along the axis of Vzz. These counts move charge from anions to cations, so they compare only between sites with like neighbours, and to about 0.03 electron. A positive imbalance makes Vzz more positive, but uneven p orbitals, which aren't counted, often outweigh it.", "The isomer shift is against a source in Pt, from the density at the nucleus by a straight line that is fitted to the measured shifts of 12 sites. It misses those by nearly a fifth of their range, so the shift isn't given as a value."]}, "run_times": {"this_property": ["r²SCAN single point with electric field gradients (4 atoms, 11,250 k-points): 94 s on 4 vCPUs (Intel Xeon).", "r²SCAN single point with electric field gradients on a coarser k-mesh as a check (4 atoms, 4,332 k-points): 48 s on 4 vCPUs (Intel Xeon).", "r²SCAN single point (4 atoms, 2,366 k-points): 22 s on 4 vCPUs (Intel Xeon).", "Together these used 11 vCPU-minutes."]}}